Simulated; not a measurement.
{"formula": "CeFe4P12", "space_group": "Im-3", "property": "Bader charges", "method": {"name": "r²SCAN, with Bader's analysis of the density", "program": "our DFT code", "known_error": "In our tests on over 100 crystals, our DFT code's and VASP's mean charges of an element differed by 0.01 e in the median, and by about 0.3 e at most, in perchlorates, where our DFT code's match a calculation with all the electrons."}, "notes": ["A Bader charge is not an oxidation state: in a salt it's usually smaller, and in an alloy it also counts how the atoms share the space.", "Our own script averages the atoms' charges, and gives any maximum of the density on a bond between two like atoms of a non-metal or metalloid to those atoms.", "The remaining notes are on the crystal's structure and ground state.", "r²SCAN leaves the 4f electron of trivalent Ce at the Fermi level, which can make an insulator a metal. A partly filled 4f shell has several states in r²SCAN, and a calculation can end in one that is up to 0.1 eV per atom above the lowest."], "values": {"mean_charges_e": {"Ce": 1.64, "Fe": 0.27, "P": -0.23}, "mean_basin_volumes_Å3": {"Ce": 17.2, "Fe": 9.9, "P": 14.8}}, "structure": {"cell": {"a": 7.761}, "sites": [["Ce", "2a", 0, 0, 0], ["Fe", "8c", 0.25, 0.25, 0.25], ["P", "24g", 0, 0.151, 0.3513]], "relaxed_in": "r²SCAN", "starting_structure": "a calculated one from the Materials Project"}, "ground_state": {"method": "r²SCAN", "program": "our DFT code", "energy_above_hull_meV_per_atom": 0, "magnetic_order": "none"}, "notes_on_the_results": {"notes": ["The remaining notes are on the crystal's structure and ground state.", "At its size, the gap in r²SCAN is typically 20 to 40% too narrow, by our tests, and can be under half the real one."]}, "run_times": {"this_property": ["Our DFT code, r²SCAN single point with Bader charges (17 atoms, 6×6×6 k-mesh): 49 s on 4 vCPUs (AMD EPYC)."]}}